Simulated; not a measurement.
{"formula": "Ba2TiS4", "space_group": "P2_1/m", "property": "a calculation that gave no result", "of": {"calculation": "the study of a defect", "settings": {"put": "Yb", "on": "Ba", "light": true}}, "method": {"name": "the study of a defect, for the crystal as relaxed in r²SCAN+rVV10", "program": "VASP 6.6.1"}, "notes": ["The remaining notes are on the crystal's structure and ground state.", "The gap in r²SCAN+rVV10 is typically 20 to 30% too narrow, by our tests."], "structure": {"cell": {"a": 6.809, "b": 6.763, "c": 8.972, "beta": 109.54}, "sites": [["Ba", "2e", 0.2054, 0.25, 0.0388], ["Ba", "2e", 0.299, 0.25, 0.5794], ["Ti", "2e", 0.791, 0.25, 0.2116], ["S", "2e", 0.5777, 0.25, 0.3582], ["S", "2e", 0.63, 0.25, 0.9462], ["S", "4f", -0.0097, 0.0059, 0.7241]], "relaxed_in": "r²SCAN+rVV10", "starting_structure": "a calculated one from the Alexandria database"}, "ground_state": {"method": "r²SCAN+rVV10", "program": "our DFT code", "energy_above_hull_meV_per_atom": 0, "magnetic_order": "none"}, "notes_on_the_results": {"notes": ["Its levels aren't settled, since at a charge of +2, 0 and −2 a run didn't finish or didn't settle."]}, "run_times": {"this_calculation": ["Our DFT code, r²SCAN single point, 2 runs (14 atoms): 12 s (24 k-points) and 25 s (96 k-points) on 4 vCPUs (AMD EPYC).", "Our DFT code, r²SCAN single point with band energies, 3 runs (14 atoms, 24 k-points): from 9 s (bands at 50 k-points) to 17 s (bands at 86 k-points) on 16 vCPUs (AMD EPYC), summing to 36 s.", "Our DFT code, r²SCAN single point with band energies (14 atoms, 24 k-points, bands at 10 k-points): 15 s on 4 vCPUs (AMD EPYC).", "Our DFT code, HSE06 single point with band energies (14 atoms, 24 k-points, bands at 3 k-points): 2.7 min on 16 vCPUs (AMD EPYC).", "Our DFT code, r²SCAN single point with band energies (14 atoms, 72 k-points, bands at 4 k-points): 21 s on 4 vCPUs (Intel Xeon).", "Our DFT code, r²SCAN DFPT Γ-point phonons, permittivity and Born charges with their ground state (14 atoms, 40 k-points, further k-points of its own for the field's response): 42 s on 16 vCPUs (AMD EPYC).", "pydefect, finite-size charge corrections, 3 runs: 2 s each on 4 vCPUs (Intel Xeon), summing to 6 s."]}}